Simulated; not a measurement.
{"formula": "ZnSnF6", "space_group": "R-3", "property": "point defect", "of": {"defect": "interstitial F"}, "method": {"name": "r²SCAN supercell at one k-point, searched from several starting structures in PBEsol, relaxed in VASP, given its energies by single points in our DFT code, corrected for its size, and set against HSE06's band edges", "program": "VASP 6.6.1 for the supercells' structures, with our DFT code for their energies, our DFT code for the band edges and the permittivity, and pydefect 0.10.1 for the correction", "known_error": "This sort of defect wasn't checked systematically, but donors' levels deeper than 0.1 eV were 0.4 eV from measured ones on average, and anion vacancies' 0.6 eV; formation energies were 0.5 eV off for Schottky and Frenkel pairs, nearly all in halides, and a like calculation of neutral oxygen vacancies was 0.8 eV off. All those tests but the oxygen vacancies' had VASP's energies for the supercells, and not our DFT code's. The cells weren't relaxed again in our DFT code, which would usually change the energies only slightly. A capture's relaxation and emission peak are more sensitive to that."}, "notes": ["Charges from +1 to −1 were calculated, in a supercell of 64 atoms whose images lie 10.3 Å apart. There, at one mean-value k-point, away from Γ, VASP relaxed eleven defect structures with PBEsol, and then, with r²SCAN, the best at each charge that the defect held. A relaxation stops, often at its first step in the second functional, once it is predicted to gain under 4 meV more in the first or 8 meV in the second, and that gain is counted. One that runs out of steps may have up to 50 meV left. The size correction (after Kumagai and Oba) uses a static permittivity of 5.7 to 6.4 by axis.", "The remaining notes are on the crystal's structure and ground state.", "The gap of a halide in r²SCAN is typically 25 to 35% too narrow, by our tests."], "caution": "Some of these results are doubtful; see the notes after them.", "values": {"host_band_gap_eV": 6.36, "stable_charges": [1, 0, -1], "transition_levels": [{"charges": "+1/0", "above_valence_band_eV": 1.24, "below_conduction_band_eV": 5.12}, {"charges": "0/-1", "above_valence_band_eV": 2.43, "below_conduction_band_eV": 3.93}], "formation_energy_with_fermi_level_at_valence_band_top_eV": {"+1": 1.16, "0": 2.39, "-1": 4.82}, "formation_energy_with_fermi_level_in_mid_gap_eV": 1.64, "growth_for_these_energies": {"favours_the_defect": "most", "chemical_potentials_from_elements_at_0_K_eV": {"F": -1.09}, "in_equilibrium_with": ["F₂ gas at 1000 K and 1 bar"]}, "opposite_growth": {"chemical_potentials_from_elements_at_0_K_eV": {"F": -3.23}, "in_equilibrium_with": ["solid ZnF₂ from the Materials Project", "solid Sn₃F₈ from the Materials Project"], "adds_to_formation_energy_eV": 2.14}, "unpaired_electrons": {"+1": null, "0": 1, "-1": 0}, "capture_of_a_carrier": {"charge_before": 0, "captures": "electron", "zero_phonon_line_eV": 3.93, "relaxation_energy_eV": null, "mean_phonon_energy_meV": null, "huang_rhys_factor": null, "classical_barrier_to_nonradiative_capture_eV": null, "emission_peak_if_radiative_eV": null, "emission_width_at_300_K_eV": null}}, "structure": {"cell": {"a": 5.137, "c": 13.936}, "sites": [["Zn", "3a", 0, 0, 0], ["Sn", "3b", 0, 0, 0.5], ["F", "18f", 0.0037, 0.373, 0.2488]], "relaxed_in": "r²SCAN", "starting_structure": "a calculated one from the Materials Project"}, "ground_state": {"method": "r²SCAN", "program": "our DFT code", "energy_above_hull_meV_per_atom": 0, "magnetic_order": "none"}, "notes_on_the_results": {"notes": ["Aligned by the mean electrostatic potential, HSE06's valence-band top lies 1.34 eV below r²SCAN's, and its conduction-band bottom 0.41 eV above r²SCAN's, whose gap is 4.61 eV with the supercell's settings. These values leave out spin–orbit coupling, which hardly changes the ground state's gap. Unless it is said below, a deep level stays put while those edges move, so its depth changes by that edge's shift.", "The formation energies and levels are from single points in our DFT code with r²SCAN, at the same k-point, on the structures that VASP relaxed: the perfect cell's and the defect's at charges of +1, 0 and −1. The elements' energies are our DFT code's too, as the chemical potentials are. The structures, the spins, the orbitals that decide which states count and the relaxation that follows a capture are VASP's. So are r²SCAN's own gap and band edges above, and the energy by which the perfect crystal traps a carrier, which therefore compares only roughly with the energies here.", "At a charge of −1, it has 1 Zn at 2.05 Å, 1 Sn at 2.05 Å and 4 F at 2.35 to 2.45 Å, and one F atom has moved 0.9 Å away from it. At a charge of 0, with one unpaired electron and 90% of the atoms' spin on two F, it has 1 F at 1.92 Å, 1 Zn at 2.13 Å and 1 Sn at 2.14 Å, and one F atom has moved 1.0 Å away from it. At a charge of +1, it has 2 F at 1.70 Å.", "From its element at 0 K, whatever else that would form, it costs 1.09 eV less.", "At a charge of 0 the defect can capture an electron from the conduction-band bottom, which frees 3.93 eV. The energy that the atoms then give to phonons is too sensitive to the small forces that were left on the initial structure, so it isn't given, and nor is what follows from it. Any error in HSE06's gap passes into these energies. The electron is taken from its band's edge, though by this method it first traps itself in this crystal, by 0.34 eV, which would lower the zero-phonon line by as much.", "The spin isn't settled, since with two unpaired electrons the charge of +1 lies only about 0.01 eV higher than with none.", "F₂ is taken as no richer than at 1000 K and 1 bar, and all else is at 0 K. With the Fermi level less than 1.54 eV below the conduction-band bottom its energy is below zero, so it would form until it had pushed the Fermi level back.", "The level (+1/0) lies inside r²SCAN's own valence band, and would leave the gap if it moved with that edge to HSE06's. By this method, the last hole at a charge of +1 is bound hardly more deeply, if at all, than one that traps itself in the perfect crystal, which gains 1.14 eV with its self-interaction avoided. So it may belong or pass to the host, and that charge may not be stable. Each charge's spin was chosen at a k-point that splits degenerate levels, and in PBEsol unless another came close there, so a higher one may be the true one. Only its likeliest places were calculated, so a lower one may have been missed. Only the nearest neighbours are listed, so longer bonds may be left out. HSE06 often makes so wide a gap too narrow, by a few tenths of an eV or, in the widest, by over 2 eV, so levels may lie further from one edge or both than is given, and one just inside the true gap may be missed. The edges' error also passes into the formation energies of charged states, and of those with a shallow or localised carrier."]}, "run_times": {"this_property": ["Our DFT code, r²SCAN single point, 5 runs: from 6 s (8 atoms, 98 k-points) to 74 s (65 atoms, 1 k-point, spin-polarised) on 4 vCPUs, summing to 3.0 min.", "Our DFT code, HSE06 single point (8 atoms, 4×4×4 k-mesh): 11 s on 16 vCPUs (AMD EPYC).", "Our DFT code, r²SCAN single point with band energies (8 atoms, 6×6×6 k-mesh, bands at 4 k-points): 7 s on 4 vCPUs (AMD EPYC).", "Our DFT code, r²SCAN DFPT Γ-point phonons, permittivity and Born charges with their ground state (8 atoms, 98 k-points, further k-points of its own for the field's response): 11 s on 16 vCPUs (AMD EPYC).", "pydefect, finite-size charge corrections, 14 runs: 2 to 3 s each on 4 vCPUs (Intel Xeon), summing to 30 s.", "Its runs, timed or not, include those on the perfect crystal, and any on an element, but not those behind its hull of competing phases."]}}